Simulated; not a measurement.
{"formula": "ZrCu4Si2", "space_group": "P4_2/mnm", "property": "band gap", "method": {"name": "HSE06, without phonons or spin–orbit coupling", "program": "dft", "known_error": "In our tests HSE06 closed several narrow gaps, of up to 0.3 eV, and an optical one of 0.75 eV. A zero can also be false where the real crystal has a lower symmetry."}, "values": {"band_gap_eV": 0.0}, "structure": {"cell": {"a": 7.042, "c": 3.788}, "sites": [["Zr", "2a", 0, 0, 0], ["Cu", "8i", 0.1564, 0.5927, 0], ["Si", "4f", 0.2851, 0.2851, 0]], "relaxed_in": "r²SCAN", "starting_structure": "a calculated one from the Alexandria database"}, "ground_state": {"method": "r²SCAN", "program": "dft", "energy_above_hull_meV_per_atom": 0, "band_gap_eV": 0.0, "magnetic_order": "none"}, "run_times": {"this_property": ["HSE06 single point with band energies (14 atoms, 108 k-points, bands at 7 k-points): 46 s on 16 vCPUs (AMD EPYC)."]}}